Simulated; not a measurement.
{"formula": "Mg2TiSnO6", "space_group": "R3", "property": "lattice thermal conductivity", "of": {"temperature_K": 300}, "method": {"name": "the phonons' Boltzmann equation with three-phonon, four-phonon and isotope scattering, and wave-like tunnelling between branches, on forces from r²SCAN", "program": "The DFT code, phono3py 4.13 and FourPhonon 1.3, with our own scripts for the force constants", "known_error": "In our test of r²SCAN near 300 K on 44 crystals that are bonded in three dimensions, it lay typically 13% above single crystals' measured values and 50% above polycrystals', and one in ten was off by a factor of 2."}, "notes": ["The conductivity is a mean over directions, for the perfect lattice as it is at 0 K, whether or not that survives to this temperature.", "The force constants were fitted to the forces in 142 randomly displaced supercells, with Born charges found by perturbation theory with r²SCAN.", "The strongest bonds set the cubic forces' share, which says little of a loosely held atom.", "The carriers' medians are weighted by the heat that each mode carries, and that of the free path needn't be the product of the other two. These medians follow whichever modes still carry the heat, so more scattering can raise them.", "Branches are counted from the lowest at each wavevector.", "The phonons' mesh has 1,089 wavevectors, and a listed mode's share of the heat is that of all its equivalent wavevectors together. The modes nearest Γ also stand for the longer waves that the mesh misses, so their shares, and those of the lowest frequencies, depend on the mesh.", "Tunnelling between branches is in the conductivity, and is left out of the shares of the heat and of the medians.", "The crystal is taken as perfectly ordered, and any mixing of its elements on one kind of site, as in a solid solution, would usually lower the conductivity, and greatly if their masses differ widely.", "An element's sites are numbered in the order in which the structure lists them.", "Wavevectors q are in the reciprocal axes of the conventional cell.", "The values leave out spin–orbit coupling.", "The remaining notes are on the crystal's structure and ground state.", "In a wide-gap oxide of Ti, V, Nb, Ta, Mo or W, the gap in r²SCAN is typically 0 to 15% below the measured edge of absorption, by our tests."], "values": {"conductivity_W_per_m_K": 10, "conductivity_by_axis_W_per_m_K": {"a": 10, "b": 10, "c": 11}, "isotopically_pure_conductivity_W_per_m_K": 10, "conductivity_in_100_nm_grains_W_per_m_K": 5.8, "conductivity_by_axis_within_one_100_nm_grain_W_per_m_K": {"a": 5.7, "b": 5.7, "c": 5.9}, "frequency_below_which_heat_is_carried_in_100_nm_grains_cm-1": {"50%": 104, "90%": 303}, "percent_of_heat_by_the_lowest_three_branches_in_100_nm_grains": 82, "lattice_thermal_diffusivity_mm2_per_s": 3.5, "isochoric_heat_capacity_MJ_per_m3_K": 2.89, "heat_carriers": {"median_free_path_nm": 73, "median_speed_km_per_s": 4.3, "median_lifetime_ps": 13, "percent_of_heat_capacity_that_carries_half_the_heat": 0.47}, "frequency_below_which_heat_is_carried_cm-1": {"50%": 81, "90%": 188}, "percent_of_heat_by_frequency_cm-1": {"0 to 50": 23, "50 to 100": 43, "100 to 150": 23, "150 to 200": 2, "200 to 250": 2, "250 to 300": 1, "300 to 350": 2, "over 350": 3}, "percent_of_heat_by_branch": {"1": 27, "2": 35, "3": 28, "4": 1, "5": 1, "6": 1, "7 to 30": 7}, "modes_that_carry_the_most_heat": [{"branch": 3, "at": "q = (1/11, 0, 0)", "equivalent_wavevectors": 6, "frequency_cm-1": 55, "speed_km_per_s": 8.0, "lifetime_ps": 37, "percent_of_heat": 8.2}, {"branch": 2, "at": "q = (1/11, 0, 1/3)", "equivalent_wavevectors": 6, "frequency_cm-1": 48, "speed_km_per_s": 4.5, "lifetime_ps": 73, "percent_of_heat": 5.2}, {"branch": 3, "at": "q = (0, 0, 1/3)", "equivalent_wavevectors": 2, "frequency_cm-1": 62, "speed_km_per_s": 7.5, "lifetime_ps": 50, "percent_of_heat": 4.6}, {"branch": 2, "at": "q = (1/11, 0, 0)", "equivalent_wavevectors": 6, "frequency_cm-1": 32, "speed_km_per_s": 4.7, "lifetime_ps": 55, "percent_of_heat": 4.3}, {"branch": 1, "at": "q = (1/11, 0, 0)", "equivalent_wavevectors": 6, "frequency_cm-1": 29, "speed_km_per_s": 4.3, "lifetime_ps": 63, "percent_of_heat": 4.1}, {"branch": 1, "at": "q = (0, 1/11, 1/3)", "equivalent_wavevectors": 6, "frequency_cm-1": 47, "speed_km_per_s": 4.3, "lifetime_ps": 52, "percent_of_heat": 3.5}, {"branch": 3, "at": "q = (1/11, 0, 1/3)", "equivalent_wavevectors": 6, "frequency_cm-1": 83, "speed_km_per_s": 7.4, "lifetime_ps": 13, "percent_of_heat": 2.5}, {"branch": 2, "at": "q = (0, 1/11, 1/3)", "equivalent_wavevectors": 6, "frequency_cm-1": 49, "speed_km_per_s": 4.5, "lifetime_ps": 31, "percent_of_heat": 2.3}], "heat_capacity_weighted_anharmonic_linewidth_percent_of_frequency": 1.5, "cubic_forces_at_classical_thermal_displacements_percent_of_harmonic": 14, "four_phonon_percent_of_heat_carrying_phonons_scattering": 3, "tunnelling_percent_of_conductivity": 4}, "structure": {"cell": {"a": 5.155, "c": 13.848}, "sites": [["Mg", "3a", 0, 0, 0], ["Mg", "3a", 0, 0, 0.4967], ["Ti", "3a", 0, 0, 0.209], ["Sn", "3a", 0, 0, 0.7086], ["O", "9b", 0.0378, 0.3447, 0.2716], ["O", "9b", 0.042, 0.6754, 0.7741]], "relaxed_in": "r²SCAN", "starting_structure": "a calculated one from the Alexandria database"}, "ground_state": {"method": "r²SCAN", "program": "dft", "energy_above_hull_meV_per_atom": 30, "magnetic_order": "none"}, "notes_on_the_results": {"notes": ["The conductivity would be 3% higher without four-phonon scattering, and unchanged in the relaxation-time approximation.", "Our own correction for the longest sound waves, which phono3py's mesh samples poorly, gives 16% of the conductivity.", "The grains' walls are taken to scatter every phonon. The conductivity in grains includes 0.39 W/(m K) of tunnelling, which was calculated again with the walls' scattering added to the modes' widths. The values by axis within one grain include tunnelling.", "Tunnelling isn't calculated again for the mean values without four-phonon scattering and with one isotope of each element, but is held at 0.39 W/(m K).", "By the fitted force constants, the lowest optical mode at Γ is 213 cm⁻¹, moving the atoms mostly along c, with 40% of its kinetic energy on Sn, 32% on Mg (26% on Mg1), 18% on O (11% on O2) and 10% on Ti; and the lowest mode of the waves that double the cell, at q = (0, 1/2, 1), is 128 cm⁻¹, with 67% of its kinetic energy on Sn and 15% on O. A mode can be low because its atoms are heavy, so these shares needn't show which atom is held most loosely.", "A separate calculation of its harmonic spectrum, by frozen waves, found no imaginary mode at its own wavevectors."]}, "run_times": {"this_property": ["Drawing of randomly displaced supercells: 1 s on 4 vCPUs (Intel Xeon).", "r²SCAN single point, 144 runs: from 7 s (30 atoms, 12 k-points) to 22 s (50 atoms, 9 k-points) on 4 vCPUs (AMD EPYC), summing to 38 min.", "r²SCAN single point, 2 runs (50 atoms, 12 k-points): 10 s each on 16 vCPUs (AMD EPYC).", "r²SCAN DFPT permittivity and Born charges with their ground state (10 atoms, 98 k-points, further k-points of its own for the field's response): 9 s on 16 vCPUs (AMD EPYC).", "phono3py and FourPhonon, phonon Boltzmann transport with three-phonon scattering and randomly sampled four-phonon processes, after a fit of force constants to given forces (10 atoms, 1,089 three-phonon q-points): 3.5 min on 16 vCPUs (Intel Xeon).", "Together these used 3.6 vCPU-hours."]}}